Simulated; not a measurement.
{"formula": "Y2PtSi2", "space_group": "C2/m", "property": "magnetic moments under pressure", "method": {"name": "r²SCAN, from cells of slightly less and more volume with the shape and atoms relaxed, at 0 K", "program": "dft", "known_error": "In our tests of r²SCAN on three strongly magnetic metals, the net moment's fall with pressure was within 12% of the measured one in two of them, but three times too small in YFe₂, and in 29 crystals whose d ln m/d ln V was 1 or more, another meta-GGA found no magnetic order in half, and typically differed by a factor of two in the rest."}, "notes": ["The values leave out spin–orbit coupling.", "The remaining notes are on the crystal's structure and ground state.", "r²SCAN can give a metal moments that are too large, or that the real one lacks, and can choose the wrong order."], "values": {"log_moment_slope_with_log_volume": -1.63, "hydrostatic_bulk_modulus_GPa": 110}, "structure": {"cell": {"a": 10.365, "b": 4.277, "c": 10.233, "beta": 118.26}, "sites": [["Y", "4i", 0.0096, 0, 0.3259], ["Y", "4i", 0.1903, 0, 0.1064], ["Pt", "4i", 0.269, 0, 0.6562], ["Si", "4i", 0.3596, 0, 0.4434], ["Si", "4i", 0.4874, 0, 0.114]], "relaxed_in": "r²SCAN", "starting_structure": "a calculated one from the Open Quantum Materials Database"}, "ground_state": {"method": "r²SCAN", "program": "dft", "energy_above_hull_meV_per_atom": 15, "magnetic_order": "ferromagnetic", "kind_of_order_is_decided_in_this_method": false}, "notes_on_the_results": {"notes": ["With 2% less and more volume (steps of 0.02 in ln V), and the shape and atoms relaxed, in the same magnetic order, the pressure changes by +2.29 and −2.09 GPa, which is a bulk modulus of 110 GPa. Each 1% of volume changes a by 0.31%, b by 0.30% and c by 0.44%, and the angles too.", "The integral of the spin density's size, which is 0.12 μB per atom, changes by +3.02% when squeezed and by −3.48% when stretched, so d ln m/d ln V is −1.63. The net moment changes by +0.018 and −0.020 μB per formula unit."]}, "run_times": {"this_property": ["r²SCAN relaxation in a fixed cell, 7 runs (10 atoms, 480 k-points, spin-polarised): from 45 s (4 steps) to 60 s (5 steps) on 16 vCPUs, summing to 6.4 min."]}}